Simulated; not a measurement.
{"formula": "CaAgP", "space_group": "P4/nmm", "property": "effective masses", "method": {"name": "r²SCAN without spin–orbit coupling or phonons, as the bare bands' conductivity masses, averaged over each edge's carriers at 300 K", "program": "The DFT code and BoltzTraP2 26.3.1", "known_error": "In our tests against HSE06 with spin–orbit coupling, r²SCAN's mean masses were 8% off for the electrons of 12 semiconductors and 13% off for the holes of nine, which were mostly too light."}, "notes": ["A carrier's mass is the harmonic mean over directions.", "The distance to the next band is the least at one k-point, among the states within 0.1 eV of the edge.", "Spin–orbit coupling splits a degenerate valence top, and can make the holes' density-of-states mass lighter."], "caution": "Some of these results are doubtful; see the notes after them.", "structure": {"origin_choice": 2, "cell": {"a": 4.159, "c": 7.108}, "sites": [["Ca", "2c", 0.25, 0.25, 0.3336], ["Ag", "2a", 0.75, 0.25, 0], ["P", "2c", 0.25, 0.25, 0.7468]], "relaxed_in": "r²SCAN", "starting_structure": "a calculated one from the Alexandria database"}, "values": {"electron_mass_mₑ": 0.64, "electron_masses_by_direction_mₑ": {"in the ab plane": 0.68, "along c": 0.58}, "electron_density_of_states_mass_mₑ": 1.2, "effective_density_of_conduction_states_at_300_K_per_cm3": 3.4e+19, "conduction_bottom_at": "M", "distance_to_the_next_conduction_band_eV": 0.0, "hole_mass_mₑ": 0.3, "hole_masses_by_direction_mₑ": {"in the ab plane": 0.22, "along c": 1.0}, "hole_density_of_states_mass_mₑ": 0.66, "effective_density_of_valence_states_at_300_K_per_cm3": 1.3e+19, "valence_top_at": "Γ", "distance_to_the_next_valence_band_eV": 0.0}, "ground_state": {"method": "r²SCAN", "program": "dft", "energy_above_hull_meV_per_atom": 62, "magnetic_order": "none"}, "notes_on_the_results": {"notes": ["Two bands meet at the conduction bottom, to within 5 meV.", "Two bands meet at the valence top, to within 5 meV.", "HSE06 puts the conduction bottom at Γ, so the electrons' masses may differ from these.", "The remaining notes are on the crystal's structure and ground state.", "The crystal lies 62 meV per atom above another structure of this formula, a measured one (COD 7209300) in space group P-62m.", "At its size, the gap in r²SCAN is typically 20 to 40% too narrow, by our tests, and can be under half the real one."]}, "run_times": {"this_property": ["r²SCAN single point with band energies, 4 runs (6 atoms, 192 k-points): from 12 s (bands at 50 k-points) to 19 s (bands at 249 k-points) on 4 vCPUs (Intel Xeon), summing to 56 s.", "r²SCAN single point with band energies, 2 runs (6 atoms, 192 k-points, bands at 320 k-points): 7 to 9 s each on 16 vCPUs (Intel Xeon).", "BoltzTraP2, band interpolation and Boltzmann transport (6 atoms, 4 bands, 709 irreducible k-points): 25 s on 4 vCPUs (Intel Xeon).", "Together these used 9.7 vCPU-minutes."]}}